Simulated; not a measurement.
{"material": "amorphous SiO₂/largely crystalline HfO₂ with an oxide layer of 75% Nb and 25% Ga", "family": "dipole layers between amorphous silica and largely crystalline hafnia", "design": {"dopant": "Ga", "codopant": "Nb", "share": 75}, "added_cations_1e14_per_cm2": {"Ga": 1.81, "Nb": 5.44}, "method": "Learned potentials made this structure. NEP89 quenched the two films, and PET-MAD relaxed them, and then, with every mass set to 25 u, melted the middle of the stack at 5000 K, held it at 3200 K for 4.5 ps, cooled it to 1400 K in 9 ps and then to 100 K, and relaxed it. r²SCAN at 500 eV (PAW, Γ point, dipole correction) then relaxed it for up to 12 steps, towards 0.12 eV/Å. Atoms tagged 0 stayed where the potentials put them, and those tagged 2 moved as one body. The undoped stacks' and crystalline oxides' values were calculated beforehand in the DFT code, with the same PAW files. A threshold shift is the vacuum step of a blank, which is the same stack with a layer of HfO₂, less this stack's.", "check_against_measurements": "This method missed its check: for six elements, differences between mean shifts were 0.32 V off, where 0.25 was allowed and predicting no change gives 0.44. That supports a large change's direction, and not its size. The other quantities are unchecked. No measured shift was compared for Ga. No measured shift was compared for Nb.", "limits": "There is no silicon channel, gate metal or fixed charge, and the layer was put at the interface by hand. The potentials have no explicit long-range electrostatics. PET-MAD's energies favour large dipoles more than r²SCAN's do, so it probably exaggerates differences between layers. The slab's free faces can set its gap. The melt's height is fixed by an assumed volume for each oxide, which the added thickness mostly repeats.", "note": "This is one small glass. Its step scatters from glass to glass by 0.6 to 1.2 V, depending on the layer, so only the mean of many is a prediction. A state's shares are as the DFT code divides it among the atoms, and another division would give other shares.", "zero_of_the_shifts": "The blank only adds HfO₂ to HfO₂, which should shift nothing, yet its vacuum step lies 0.26 ± 0.05 V from that of the stack with no layer, for an unknown cause. So the zero of these shifts is unsure by about that much, and those from the blank were mostly more negative than the measured ones. This layer's mean shift is negative from the blank and positive from the stack with no layer, so the calculation doesn't show which way it moves a threshold.", "threshold_shift_of_all_cells_V": {"mean": -0.053, "standard_error": 0.064, "cells": 125, "mean_from_the_stack_with_no_layer": 0.201}, "r2SCAN": {"vacuum_step_hafnia_less_silica_eV": -1.431, "slab_gap_eV": 3.122, "highest_filled_state_shares": {"O": 0.95, "Si": 0.0, "Hf": 0.05, "Nb": 0.0, "Ga": 0.0}, "lowest_empty_state_shares": {"O": 0.3, "Si": 0.0, "Hf": 0.04, "Nb": 0.64, "Ga": 0.02}, "threshold_shift_V": -0.196, "largest_force_left_eV_per_angstrom": 0.082, "dopants": {"Ga": {"effective_coordination_number": 3.94, "oxygen_bond_angstrom": 1.845, "share_of_its_oxygens_on_Si": 0.12, "share_of_its_oxygens_on_Hf": 0.38}, "Nb": {"effective_coordination_number": 4.66, "oxygen_bond_angstrom": 1.925, "share_of_its_oxygens_on_Si": 0.08, "share_of_its_oxygens_on_Hf": 0.69}}, "Si_O_Si_bridges": 46, "oxygens_on_one_Si": 4, "O_O_bonds": 0}, "structure_from_the_learned_potentials": {"cell_angstrom": [10.5, 10.5, 30.0], "elements": "O O O Si O Si Si Si O O O O O O Si O Si Si O O O O O O Si O Si O O Si Si Si O Si O O O Si Si O O O O O O O O Si O O O Si O Si O O O O O O Si O Si O Si O Si O Si O Si O O O O O O O Hf O O O O O O Hf Hf Hf O Hf O Hf O O Hf O O O O O O O O O O Hf O O Hf O O O O Hf O Hf Hf O O O O Hf O Hf O O Hf O O O Hf Hf O O Hf Hf Hf Hf O Hf Hf O O Hf O O O O O Nb Nb O O Ga Nb O Ga Nb Nb O O O O O Nb O O O O O", "tags": "10100011111111100111100011000101010111110011101110101110000000100111000011211211212212221111122212121121122211221111222221211221111121222221222111111111111111111111111111", "positions_angstrom": [[5.653, 8.076, 11.667], [4.009, 0.845, 6.006], [2.486, 1.584, 12.928], [4.506, 9.771, 6.121], [3.148, 3.468, 6.474], [2.521, 4.906, 7.07], [3.204, 5.0, 10.03], [9.144, 2.951, 9.514], [4.51, 10.338, 12.434], [9.629, 5.39, 11.577], [1.157, 3.948, 12.658], [8.271, 7.622, 12.597], [1.651, 5.25, 10.492], [7.024, 0.027, 11.646], [7.084, 1.673, 11.527], [4.399, 2.02, 8.366], [7.486, 9.611, 6.312], [4.272, 2.122, 9.995], [5.212, 2.679, 18.743], [3.237, 0.973, 10.469], [9.36, 10.204, 12.565], [7.993, 0.663, 6.171], [10.472, 0.589, 6.556], [8.596, 8.468, 5.898], [5.652, 9.687, 11.49], [6.995, 5.904, 11.179], [9.773, 7.464, 6.454], [3.448, 8.718, 5.41], [9.188, 4.302, 8.584], [3.058, 0.429, 11.972], [3.411, 1.947, 7.069], [8.254, 6.006, 12.276], [0.634, 7.739, 5.565], [1.352, 2.582, 13.53], [2.069, 1.305, 7.727], [2.044, 9.702, 11.925], [1.857, 6.24, 15.214], [9.342, 8.691, 12.052], [0.458, 4.452, 11.282], [7.975, 2.624, 10.562], [2.666, 6.396, 6.362], [0.243, 10.16, 8.951], [9.26, 8.636, 10.418], [3.552, 3.492, 10.422], [1.841, 2.988, 14.998], [9.349, 5.873, 6.381], [5.45, 9.92, 9.911], [1.59, 8.192, 11.678], [1.287, 7.989, 10.098], [8.902, 1.745, 8.45], [5.601, 2.073, 10.962], [9.834, 4.478, 7.095], [4.354, 5.924, 10.708], [9.067, 0.976, 13.535], [10.494, 3.139, 10.415], [1.863, 9.152, 7.25], [10.144, 7.732, 8.031], [6.03, 9.548, 5.54], [9.42, 3.087, 6.29], [0.948, 4.583, 7.244], [9.185, 1.55, 6.849], [3.348, 5.159, 8.427], [5.712, 6.797, 10.631], [7.209, 9.273, 7.875], [2.166, 7.961, 6.136], [7.812, 1.894, 12.989], [10.474, 8.608, 9.345], [8.09, 5.32, 13.751], [1.078, 0.036, 7.611], [4.611, 9.432, 7.719], [5.838, 8.989, 8.673], [5.655, 7.423, 9.062], [8.296, 5.985, 19.078], [0.511, 2.98, 18.808], [1.544, 4.321, 24.538], [8.103, 3.326, 15.767], [1.135, 10.015, 15.819], [3.983, 0.812, 24.588], [9.461, 4.279, 19.276], [0.366, 7.873, 20.865], [1.58, 2.574, 22.581], [5.482, 5.94, 18.859], [1.543, 0.821, 24.534], [6.796, 7.815, 24.538], [0.306, 0.911, 20.962], [5.421, 4.315, 23.064], [0.173, 4.317, 23.062], [8.089, 6.064, 24.162], [0.236, 4.384, 20.943], [6.951, 2.33, 20.358], [6.217, 0.341, 18.506], [6.766, 5.856, 20.473], [10.429, 4.8, 16.405], [3.986, 4.314, 24.588], [5.421, 0.813, 23.066], [9.234, 0.816, 24.59], [5.737, 4.369, 16.484], [1.582, 9.565, 22.58], [8.118, 0.602, 20.445], [9.237, 4.316, 24.588], [2.631, 4.592, 17.581], [10.398, 1.885, 13.535], [9.552, 2.568, 22.772], [2.713, 4.206, 20.422], [3.058, 1.359, 20.118], [8.087, 9.563, 24.164], [9.557, 9.569, 22.774], [4.304, 2.563, 22.775], [6.491, 9.611, 20.253], [3.185, 6.581, 19.654], [6.831, 6.066, 22.579], [9.555, 6.066, 22.769], [5.882, 7.709, 20.89], [4.105, 4.482, 19.05], [8.274, 8.576, 19.777], [1.486, 6.132, 20.516], [8.086, 2.566, 24.165], [4.306, 9.562, 22.772], [6.832, 9.56, 22.581], [6.796, 4.318, 24.535], [1.545, 7.814, 24.532], [5.936, 6.344, 15.642], [1.582, 6.062, 22.576], [9.863, 9.749, 20.292], [6.209, 1.214, 16.058], [4.306, 6.063, 22.772], [0.17, 0.819, 23.065], [8.096, 4.058, 20.725], [5.57, 0.894, 20.921], [5.539, 4.274, 20.847], [1.514, 2.523, 20.507], [1.584, 2.956, 16.934], [9.237, 7.814, 24.585], [3.294, 8.655, 14.618], [0.173, 7.815, 23.06], [5.424, 7.813, 23.065], [2.837, 6.063, 24.16], [2.836, 2.565, 24.163], [3.986, 7.813, 24.589], [8.341, 7.651, 17.888], [2.837, 9.562, 24.162], [6.829, 2.564, 22.582], [6.793, 0.814, 24.535], [4.312, 7.728, 18.447], [4.272, 9.802, 17.095], [2.281, 7.888, 17.5], [2.952, 1.584, 17.523], [6.207, 8.499, 15.381], [4.843, 6.05, 13.996], [3.195, 6.922, 14.12], [10.034, 0.05, 16.561], [10.153, 7.536, 16.858], [0.449, 5.821, 18.799], [2.709, 9.26, 16.254], [6.75, 2.875, 16.876], [6.331, 8.274, 18.051], [8.866, 4.978, 15.406], [6.335, 9.85, 16.613], [1.06, 6.381, 17.02], [4.372, 6.903, 16.566], [7.896, 2.967, 18.476], [8.213, 9.564, 17.017], [8.86, 0.337, 14.999], [10.37, 1.79, 16.715], [4.213, 0.814, 18.781], [7.855, 6.288, 16.364], [4.342, 9.485, 19.568], [0.238, 8.003, 12.521], [2.621, 7.131, 12.341], [10.349, 9.982, 18.421]]}, "structure_after_r2SCAN": {"cell_angstrom": [10.5, 10.5, 30.0], "elements": "O O O Si O Si Si Si O O O O O O Si O Si Si O O O O O O Si O Si O O Si Si Si O Si O O O Si Si O O O O O O O O Si O O O Si O Si O O O O O O Si O Si O Si O Si O Si O Si O O O O O O O Hf O O O O O O Hf Hf Hf O Hf O Hf O O Hf O O O O O O O O O O Hf O O Hf O O O O Hf O Hf Hf O O O O Hf O Hf O O Hf O O O Hf Hf O O Hf Hf Hf Hf O Hf Hf O O Hf O O O O O Nb Nb O O Ga Nb O Ga Nb Nb O O O O O Nb O O O O O", "tags": "10100011111111100111100011000101010111110011101110101110000000100111000011211211212212221111122212121121122211221111222221211221111121222221222111111111111111111111111111", "positions_angstrom": [[5.587, 8.1, 11.658], [4.009, 0.845, 6.006], [2.398, 1.635, 12.955], [4.506, 9.771, 6.121], [3.148, 3.468, 6.474], [2.521, 4.906, 7.07], [3.152, 5.03, 10.028], [9.101, 2.955, 9.506], [4.399, 10.347, 12.412], [9.582, 5.459, 11.473], [1.042, 3.966, 12.647], [8.2, 7.642, 12.552], [1.596, 5.265, 10.474], [6.916, 0.079, 11.688], [6.992, 1.719, 11.494], [4.399, 2.02, 8.366], [7.486, 9.611, 6.312], [4.2, 2.151, 9.986], [4.641, 2.814, 18.795], [3.159, 1.015, 10.47], [9.261, 10.228, 12.512], [7.993, 0.663, 6.171], [10.472, 0.589, 6.556], [8.596, 8.468, 5.898], [5.568, 9.71, 11.488], [6.935, 5.924, 11.12], [9.773, 7.464, 6.454], [3.448, 8.718, 5.41], [9.188, 4.302, 8.584], [2.956, 0.478, 11.976], [3.411, 1.947, 7.069], [8.201, 6.037, 12.189], [0.634, 7.739, 5.565], [1.211, 2.602, 13.52], [2.069, 1.305, 7.727], [1.912, 9.777, 11.91], [1.425, 6.441, 15.211], [9.278, 8.707, 12.025], [0.389, 4.483, 11.255], [7.877, 2.634, 10.491], [2.666, 6.396, 6.362], [0.243, 10.16, 8.951], [9.228, 8.639, 10.393], [3.486, 3.52, 10.414], [1.56, 3.03, 15.025], [9.349, 5.873, 6.381], [5.442, 9.936, 9.898], [1.529, 8.24, 11.712], [1.261, 7.996, 10.128], [8.902, 1.745, 8.45], [5.508, 2.116, 10.968], [9.834, 4.478, 7.095], [4.274, 5.975, 10.715], [8.931, 0.998, 13.462], [10.426, 3.137, 10.437], [1.863, 9.152, 7.25], [10.144, 7.732, 8.031], [6.03, 9.548, 5.54], [9.42, 3.087, 6.29], [0.948, 4.583, 7.244], [9.185, 1.55, 6.849], [3.348, 5.159, 8.427], [5.647, 6.822, 10.626], [7.209, 9.273, 7.875], [2.166, 7.961, 6.136], [7.734, 1.988, 12.929], [10.463, 8.611, 9.347], [8.052, 5.292, 13.608], [1.078, 0.036, 7.611], [4.611, 9.432, 7.719], [5.838, 8.989, 8.673], [5.655, 7.423, 9.062], [7.686, 6.209, 19.062], [-0.104, 3.191, 18.785], [0.802, 4.497, 24.498], [7.673, 3.545, 15.752], [0.677, 10.169, 15.869], [3.241, 0.988, 24.548], [8.835, 4.49, 19.251], [-0.339, 8.016, 20.844], [0.838, 2.75, 22.541], [4.874, 6.047, 18.776], [0.801, 0.997, 24.494], [6.054, 7.992, 24.498], [-0.388, 1.083, 20.914], [4.679, 4.491, 23.024], [-0.569, 4.494, 23.022], [7.347, 6.24, 24.122], [-0.456, 4.574, 20.915], [6.333, 2.489, 20.342], [5.66, 0.422, 18.503], [6.127, 6.032, 20.418], [10.056, 4.897, 16.355], [3.244, 4.49, 24.548], [4.679, 0.989, 23.025], [8.492, 0.993, 24.55], [5.265, 4.561, 16.515], [0.84, 9.742, 22.54], [7.46, 0.801, 20.496], [8.495, 4.492, 24.548], [2.046, 4.814, 17.587], [10.285, 1.857, 13.518], [8.81, 2.745, 22.732], [2.029, 4.354, 20.41], [2.391, 1.455, 20.111], [7.345, 9.74, 24.124], [8.815, 9.745, 22.734], [3.562, 2.74, 22.735], [5.856, 9.81, 20.3], [2.588, 6.705, 19.656], [6.089, 6.243, 22.539], [8.813, 6.242, 22.729], [5.204, 7.867, 20.792], [3.489, 4.608, 19.094], [7.597, 8.8, 19.735], [0.85, 6.269, 20.477], [7.344, 2.742, 24.125], [3.564, 9.739, 22.732], [6.09, 9.736, 22.541], [6.054, 4.494, 24.495], [0.803, 7.991, 24.492], [5.492, 6.62, 15.951], [0.84, 6.239, 22.536], [9.246, 9.865, 20.289], [5.762, 1.403, 16.011], [3.564, 6.24, 22.732], [-0.572, 0.996, 23.025], [7.407, 4.262, 20.679], [4.886, 1.093, 20.878], [4.83, 4.504, 20.836], [0.86, 2.646, 20.463], [0.984, 3.182, 16.883], [8.495, 7.99, 24.544], [2.842, 8.88, 14.601], [-0.569, 7.991, 23.02], [4.682, 7.989, 23.025], [2.095, 6.239, 24.12], [2.094, 2.742, 24.123], [3.244, 7.989, 24.548], [7.924, 7.88, 17.859], [2.095, 9.738, 24.122], [6.087, 2.74, 22.542], [6.051, 0.991, 24.495], [3.753, 7.869, 18.484], [3.748, 10.053, 17.081], [1.758, 8.113, 17.575], [2.4, 1.859, 17.573], [5.677, 8.762, 15.297], [4.625, 6.296, 14.208], [2.93, 7.095, 14.28], [9.545, 0.142, 16.543], [9.724, 7.684, 16.775], [-0.168, 6.018, 18.765], [2.242, 9.396, 16.251], [6.3, 3.073, 16.799], [5.823, 8.188, 17.761], [8.51, 5.163, 15.343], [5.782, 10.044, 16.563], [0.641, 6.541, 16.992], [3.712, 7.138, 16.525], [7.326, 3.125, 18.454], [7.675, 9.749, 16.962], [8.547, 0.369, 14.897], [9.849, 1.888, 16.743], [3.627, 1.011, 18.783], [7.509, 6.464, 16.312], [3.782, 9.63, 19.536], [0.166, 8.043, 12.54], [2.564, 7.218, 12.427], [9.74, 9.935, 18.416]]}, "run_times": ["melt and quench of 2 cells with the learned potential PET-MAD, 64 runs (170 atoms): 2,083 to 6,668 s each on 4 vCPUs (AMD EPYC, Intel Xeon).", "r²SCAN relaxation, 128 runs (170 atoms): 102 to 1,479 s each on 16 vCPUs (AMD EPYC, Intel Xeon).", "HSE06 single point, 4 runs (170 atoms): 487 to 857 s each on 16 vCPUs (AMD EPYC, Intel Xeon)."]}